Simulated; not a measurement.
{"subject": "InP with Si on 3.12% of the P sites (6.1×10²⁰ cm⁻³)", "series": ["Dopants on 3.12% of the P sites of InP (6.1×10²⁰ cm⁻³)", "Si on P in InP"], "host": {"name": "InP", "space_group": "F-43m", "conventional_vectors_ang": {"a": [5.886, 0.0, 0.0], "b": [0.0, 5.886, 0.0], "c": [0.0, 0.0, 5.886]}, "about": "Its lattice was relaxed beforehand in our DFT code, with r²SCAN+rVV10.", "conduction_edge_at": "Γ", "valence_edge_at": "Γ"}, "cell": {"about": "One neutral dopant in a periodic cell with the undoped lattice, so the dopants form an ordered array, all of them substitutional, with no pairs, clusters or compensating defects. It doesn't show whether so much can be dissolved, or how much of it would be active in a real sample. In particular, one neutral dopant can't form a negative DX centre by taking another's electron.", "formula": "In32P31Si", "nearest_dopants_apart_ang": 11.8, "vectors_ang": [[11.771, 0.0, 0.0], [0.0, 11.771, 0.0], [0.0, 0.0, 11.771]]}, "structure": {"method": "r²SCAN in VASP 6.6.1 (our patched build), on a k-mesh of 3×3×3, through Γ, with our own optimiser. PBEsol first relaxed 6 starts with no symmetry in a cell of 64 atoms: the dopant on its site, with its neighbours moved out or in, with a bond broken in either of two ways, and shaken. r²SCAN then relaxed the lowest few there, each with the symmetry that it nearly had, and the best once more with no symmetry and a bond stretched. A form with less symmetry is taken only if it's lower by about 0.03 eV. In r²SCAN, a dopant whose valence differs from the replaced atom's began with a moment, and unless one is given lost it, or was lower without it. A hybrid's own relaxation, which wasn't run, might trap a carrier that this leaves free.", "site": "P site, beside 4 In", "point_group": "-43m", "keeps_the_site's_symmetry": true, "dopant's_move_ang": 0.0, "bonds_ang": ["In 2.538", "In 2.538", "In 2.538", "In 2.538"], "the_replaced_atom's_bonds_ang": ["In 2.549", "In 2.549", "In 2.549", "In 2.549"], "atoms_near_the_dopant_ang": ["Si 0.000 0.000 0.000", "In -1.465 -1.465 -1.465", "In -1.465 1.466 1.465", "In 1.466 -1.465 1.465", "In 1.466 1.466 -1.465", "P -0.008 2.955 2.954", "P 0.008 2.955 -2.954", "P 0.008 -2.954 2.954", "P -0.008 -2.954 -2.954", "P 2.955 -0.008 2.954", "P 2.955 0.008 -2.954", "P 2.955 2.955 -0.008", "P 2.955 -2.954 0.008", "P -2.954 0.008 2.954", "P -2.954 -0.008 -2.954", "P -2.954 2.955 0.008", "P -2.954 -2.954 -0.008"]}, "lattice_strain": {"method": "r²SCAN in VASP 6.6.1 (our patched build): the doped cell's stress, less the undoped cell's and corrected for the plane waves' cutoff and the forces left on its atoms, over the host's stiffness. This is the strain that would free the cell, to first order, averaged over the dopant's orientations. It includes the free carriers' own effect. The bands below are at the undoped lattice, and the gap's further change is the undoped host's under this strain, in r²SCAN.", "known_error": "Against measured lattices, for 17 dopants in Si, Ge, diamond, GaAs, GaSb and two oxides, the median error in the strain over the dopants' density was 0.25 Å³, or 9%, with every sign right, which passed our check. In those oxides, Nb's in SrTiO₃ was 1% too large, and Sn's in In₂O₃ 37% too small. It has no layered host.", "mean_linear_strain_percent": 0.078, "linear_strain_over_the_dopants'_density_ang3": 1.27, "gap's_further_change_eV": -0.014}, "bands": {"method": "Each method is a self-consistent run in VASP 6.6.1 (our patched build) on the structure above, with a Gaussian smearing of 0.08 eV and no spin–orbit coupling. Our own script unfolds its orbitals by projecting them on the host's Bloch states. A doped cell's band edge is where most of the weight of the host's edge state has gone, so the dopant's own states may lie in the gap beyond it. Where the dopant splits degenerate states, an edge or valley is the mean of those that fold onto one k-point of the cell. Changes are from the same cell with no dopant, and an edge's own shift is against the mean potential at the cores of the host's atoms beyond the dopant's neighbours. A share on an atom is that of the weight within all the atoms' spheres. Carriers count as free where over half of their orbital (or 35%, if that gives a whole number of them) lies on the host's few states nearest the edge, or nearly all on its nearest dozen, and the edge itself holds some. Two filled orbitals that share one such state evenly count as one. The plane waves reach 330 eV, with the PAW files In_d_GW, P_GW and Si_GW. The undoped host's Fermi surface for that many carriers comes from fine k-meshes of its primitive cell, in the same method, at 0 K, and gives the rigid bands' values. The unfolded band's shift and slope at 4 pairs of k-points then give the values with the dopant, and those with the same carriers in a uniform background in its place. Those points lie away from the array's Bragg planes, on HSE06's surface for the nearest of 0.5, 1, 2 or 3 carriers in the cell. An ordered array also slows an orbital just by mixing in the host's states that it folds nearby, as a random alloy wouldn't. So the slope is divided by that which the same mixture of up to 14 of the nearest would have in the rigid bands. The Fermi level and the edges keep the array's repulsion between those states, except among nearly level ones, whose mean is taken. The optical mass is ne²/ε₀ωp², with ωp unscreened, so a measured plasma edge lies lower by about √ε∞. It has no enhancement by phonons. None of these functionals has the carriers' dynamical screening, which narrows a real doped crystal's gap, and only the hybrid has part of their exchange. The absorption edge is the lowest vertical transition that the carriers don't block, whether or not it's allowed, with no excitons or band tails. The band that holds no carriers is taken to shift as its edge does. The array folds host states near the valence edge onto each other, and the dopant's self-consistent potential mixes them. The scattering potential is the root-mean-square matrix element between those that first become nearly level, about 0.23 eV from the edge and 0.53 Å⁻¹ apart, times the cell's volume. Where a second band is nearly level at the same wavevector, the mean includes the element with it too, which may be zero by symmetry. In the Born approximation the rate of scattering between them goes as its square. It isn't a mobility, and says nothing of scattering between other states. It's left out where the dopant mixes them strongly with further levels.", "known_error": "The masses missed our check against measured plasma energies: for 10 pairs of host and dopant, HSE06's median error was 32%, and the meta-GGAs' 19 to 34%. In HSE06, Mo in In₂O₃ got no mass, and counts as a miss. P in Ge was within 1%, Sn in In₂O₃ about 10% too light, C in GaAs 45% too heavy, and Nb in SrTiO₃ 65% too light. Two labs' masses for Al in ZnO themselves differ by a factor of 1.8. The rise of the absorption edge, or of the Fermi level over the valence edge, missed our check: for 10 donors in oxides and GaN, HSE06's was always above the measured one, by a median of 0.24 eV, or 82%, and the meta-GGAs' by 0.23 to 0.29 eV. It had the right order in 39 of the 41 pairs of one lab's samples that differ by over 0.05 eV. The gap's narrowing by carriers missed our check: for Si in β-Ga₂O₃ and Zn in GaAs, HSE06 gave only about 12% of that inferred from measurements, and the meta-GGAs about 5%. In our tests on F in ZnO and Al in Si, a cutoff of 620 eV with finer grids moved the meta-GGAs' change of gap, Fermi level and mass by at most 1%. For Al in 54 atoms of Si, a finer k-mesh moved HSE06's by 3%, 1% and under 1%. The array's shape matters. For 147 dopants in two shapes of cell, scaled to one concentration, r²SCAN's change of gap differed by a median of 0.012 eV (28% of it), and for one in ten by over 0.04 eV, or more than its own size. Between two shapes of cell, for 120 donors and acceptors in r²SCAN, the dopant's effect on the Fermi level differed by a median of 0.006 eV (2% of its depth), and for one in ten by over 0.04 eV (9%). Its effect on the mass differed by under 4% of the mass for nine in ten. ", "HSE06, a screened hybrid": {"k_mesh": "2×2×2, shifted off Γ", "spin": "It was run without spin.", "outcome": "Each dopant gives 1 free hole to the host's valence band, or 6.1×10²⁰ cm⁻³.", "undoped_gap_eV": 1.393, "gap_change_eV": -0.084, "conduction_edge": {"shift_eV": 0.083, "weight_kept_percent": 97, "on_the_dopant_percent": 0.9}, "valence_edge": {"shift_eV": 0.166, "weight_kept_percent": 89, "on_the_dopant_percent": 6.0, "split_between": [{"shift_eV": -0.557, "weight_percent": 10}, {"shift_eV": 0.166, "weight_percent": 89}]}, "free_holes": {"with_the_dopant": {"fermi_level_below_the_valence_edge_eV": 0.163, "fermi_level_below_the_conduction_edge_eV": 1.472, "absorption_edge's_rise_eV": 0.224, "optical_mass_in_electron_masses": 0.485, "unscreened_plasma_energy_eV": 1.32}, "undoped_in_a_uniform_background": {"gap_change_eV": -0.007, "fermi_level_below_the_valence_edge_eV": 0.185, "absorption_edge's_rise_eV": 0.322, "optical_mass_in_electron_masses": 0.486, "unscreened_plasma_energy_eV": 1.32}, "undoped_with_rigid_bands": {"fermi_level_below_the_valence_edge_eV": 0.182, "absorption_edge's_rise_eV": 0.327, "optical_mass_in_electron_masses": 0.487, "unscreened_plasma_energy_eV": 1.32, "states_at_the_fermi_level_per_eV_cm3": 5.1e+21}}, "band_at_the_fermi_surface": {"slope_over_the_undoped_band's": 1.0, "at_each_pair_of_k_points": [1.02, 1.0, 1.0, 1.0], "with_only_the_seven_nearest_put_down_to_the_array": 0.94, "with_the_array's_own_slowing": 0.86, "weight_kept_percent": 77, "on_the_dopant_percent": 7.6, "mostly_in_its_shell": "p", "on_the_replaced_atom_when_undoped_percent": 2.3}, "scattering_potential_for_holes_eV_ang3": 110.0}, "r²SCAN, a meta-GGA": {"k_mesh": "6×6×6, shifted off Γ", "spin": "It was run without spin.", "outcome": "Each dopant gives 1 free hole to the host's valence band, or 6.1×10²⁰ cm⁻³.", "gap_change_eV": -0.058, "conduction_edge": {"shift_eV": 0.083, "weight_kept_percent": 97, "on_the_dopant_percent": 0.8}, "valence_edge": {"shift_eV": 0.142, "weight_kept_percent": 89, "on_the_dopant_percent": 5.8, "split_between": [{"shift_eV": -0.534, "weight_percent": 10}, {"shift_eV": 0.142, "weight_percent": 89}]}, "free_holes": {"with_the_dopant": {"fermi_level_below_the_valence_edge_eV": 0.155, "fermi_level_below_the_conduction_edge_eV": 1.173, "absorption_edge's_rise_eV": 0.238, "optical_mass_in_electron_masses": 0.503, "unscreened_plasma_energy_eV": 1.3}, "undoped_in_a_uniform_background": {"gap_change_eV": 0.012, "fermi_level_below_the_valence_edge_eV": 0.175, "absorption_edge's_rise_eV": 0.328, "optical_mass_in_electron_masses": 0.505, "unscreened_plasma_energy_eV": 1.29}, "undoped_with_rigid_bands": {"fermi_level_below_the_valence_edge_eV": 0.175, "absorption_edge's_rise_eV": 0.316, "optical_mass_in_electron_masses": 0.502, "unscreened_plasma_energy_eV": 1.3, "states_at_the_fermi_level_per_eV_cm3": 5.3e+21}, "rigid_bands'_change_with_spin_orbit_coupling": {"fermi_level's_depth_eV": 0.028, "optical_mass_percent": 8}}, "band_at_the_fermi_surface": {"slope_over_the_undoped_band's": 1.0, "at_each_pair_of_k_points": [1.02, 1.0, 1.0, 0.99], "with_only_the_seven_nearest_put_down_to_the_array": 0.94, "with_the_array's_own_slowing": 0.86, "weight_kept_percent": 78, "on_the_dopant_percent": 7.4, "mostly_in_its_shell": "p", "on_the_replaced_atom_when_undoped_percent": 2.3}, "scattering_potential_for_holes_eV_ang3": 100.0}, "TASK, a meta-GGA made for band gaps": {"k_mesh": "6×6×6, shifted off Γ", "spin": "It was run without spin.", "outcome": "Each dopant gives 1 free hole to the host's valence band, or 6.1×10²⁰ cm⁻³.", "gap_change_eV": -0.074, "conduction_edge": {"shift_eV": 0.082, "weight_kept_percent": 96, "on_the_dopant_percent": 0.7}, "valence_edge": {"shift_eV": 0.155, "weight_kept_percent": 89, "on_the_dopant_percent": 5.9, "split_between": [{"shift_eV": -0.567, "weight_percent": 10}, {"shift_eV": 0.155, "weight_percent": 89}]}, "free_holes": {"with_the_dopant": {"fermi_level_below_the_valence_edge_eV": 0.16, "fermi_level_below_the_conduction_edge_eV": 1.901, "absorption_edge's_rise_eV": 0.218, "optical_mass_in_electron_masses": 0.491, "unscreened_plasma_energy_eV": 1.31}, "undoped_in_a_uniform_background": {"gap_change_eV": 0.015, "fermi_level_below_the_valence_edge_eV": 0.182, "absorption_edge's_rise_eV": 0.328, "optical_mass_in_electron_masses": 0.491, "unscreened_plasma_energy_eV": 1.31}, "undoped_with_rigid_bands": {"fermi_level_below_the_valence_edge_eV": 0.183, "absorption_edge's_rise_eV": 0.315, "optical_mass_in_electron_masses": 0.489, "unscreened_plasma_energy_eV": 1.32, "states_at_the_fermi_level_per_eV_cm3": 5.1e+21}}, "band_at_the_fermi_surface": {"slope_over_the_undoped_band's": 1.0, "at_each_pair_of_k_points": [1.01, 1.0, 0.99, 0.99], "with_only_the_seven_nearest_put_down_to_the_array": 0.94, "with_the_array's_own_slowing": 0.85, "weight_kept_percent": 78, "on_the_dopant_percent": 7.6, "mostly_in_its_shell": "p", "on_the_replaced_atom_when_undoped_percent": 2.3}, "scattering_potential_for_holes_eV_ang3": 110.0}, "LAK, a meta-GGA made for gaps and bonding": {"k_mesh": "6×6×6, shifted off Γ", "spin": "It was run without spin.", "outcome": "Each dopant gives 1 free hole to the host's valence band, or 6.1×10²⁰ cm⁻³.", "gap_change_eV": -0.073, "conduction_edge": {"shift_eV": 0.081, "weight_kept_percent": 97, "on_the_dopant_percent": 0.8}, "valence_edge": {"shift_eV": 0.153, "weight_kept_percent": 87, "on_the_dopant_percent": 6.7, "split_between": [{"shift_eV": -0.486, "weight_percent": 12}, {"shift_eV": 0.153, "weight_percent": 87}]}, "free_holes": {"with_the_dopant": {"fermi_level_below_the_valence_edge_eV": 0.141, "fermi_level_below_the_conduction_edge_eV": 1.667, "absorption_edge's_rise_eV": 0.196, "optical_mass_in_electron_masses": 0.547, "unscreened_plasma_energy_eV": 1.24}, "undoped_in_a_uniform_background": {"gap_change_eV": 0.009, "fermi_level_below_the_valence_edge_eV": 0.165, "absorption_edge's_rise_eV": 0.301, "optical_mass_in_electron_masses": 0.544, "unscreened_plasma_energy_eV": 1.25}, "undoped_with_rigid_bands": {"fermi_level_below_the_valence_edge_eV": 0.166, "absorption_edge's_rise_eV": 0.292, "optical_mass_in_electron_masses": 0.541, "unscreened_plasma_energy_eV": 1.25, "states_at_the_fermi_level_per_eV_cm3": 5.7e+21}}, "band_at_the_fermi_surface": {"slope_over_the_undoped_band's": 0.99, "at_each_pair_of_k_points": [1.01, 0.99, 0.99, 0.98], "with_only_the_seven_nearest_put_down_to_the_array": 0.92, "with_the_array's_own_slowing": 0.82, "weight_kept_percent": 74, "on_the_dopant_percent": 8.6, "mostly_in_its_shell": "p", "on_the_replaced_atom_when_undoped_percent": 2.3}, "scattering_potential_for_holes_eV_ang3": 110.0}, "agreement": "The methods agree on the number of free carriers. At the undoped lattice the gap narrows in HSE06, r²SCAN, TASK and LAK. Against the rigid bands', the optical mass changes by no more than 8% in HSE06, r²SCAN, TASK and LAK."}, "run_times": ["PBEsol relaxation of a doped cell in VASP, 6 runs (64 atoms): 244 to 414 s each on 8 vCPUs (AMD EPYC, Intel Xeon).", "r²SCAN relaxation of a doped cell in VASP, 2 runs (64 atoms): 470 to 4,900 s each on 32 vCPUs (AMD EPYC, Intel Xeon).", "r²SCAN bands of the doped cell in VASP (64 atoms): 1,473 s on 32 vCPUs (AMD EPYC).", "r²SCAN stress of the doped cell in VASP (64 atoms): 1,774 s on 32 vCPUs (AMD EPYC).", "r²SCAN stress of the undoped cell in VASP (64 atoms): 1,333 s on 32 vCPUs (AMD EPYC).", "r²SCAN bands of the undoped cell in VASP (64 atoms): 1,182 s on 32 vCPUs (AMD EPYC).", "r²SCAN bands of the undoped cell with carriers in a uniform background in VASP (64 atoms): 959 s on 32 vCPUs (AMD EPYC).", "TASK bands of the doped cell in VASP (64 atoms): 1,245 s on 32 vCPUs (AMD EPYC).", "TASK bands of the undoped cell in VASP (64 atoms): 981 s on 32 vCPUs (AMD EPYC).", "TASK bands of the undoped cell with carriers in a uniform background in VASP (64 atoms): 972 s on 32 vCPUs (AMD EPYC).", "LAK bands of the doped cell in VASP (64 atoms): 1,281 s on 32 vCPUs (AMD EPYC).", "LAK bands of the undoped cell in VASP (64 atoms): 1,336 s on 32 vCPUs (AMD EPYC).", "LAK bands of the undoped cell with carriers in a uniform background in VASP (64 atoms): 1,488 s on 32 vCPUs (AMD EPYC).", "HSE06 bands of the doped cell in VASP (64 atoms): 4,988 s on 32 vCPUs (AMD EPYC).", "HSE06 bands of the undoped cell in VASP (64 atoms): 5,515 s on 32 vCPUs (Intel Xeon).", "HSE06 bands of the undoped cell with carriers in a uniform background in VASP (64 atoms): 8,140 s on 32 vCPUs (AMD EPYC)."]}